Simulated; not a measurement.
{"formula": "MnCo3B4", "space_group": "Pm", "property": "orbital make-up of the electronic states", "method": {"name": "r²SCAN, with Löwdin's projections of the states", "program": "our DFT code", "known_error": "In our tests on 61 crystals, our DFT code and VASP agreed within 0.05 eV on a centre and 1 point on a share nine times in ten, but another choice of orbitals often changes a share by 10 to 60% of itself, and typically moves a centre by 0.1 eV, or by 0.3 for an early metal's d and 0.7 for a metal's p."}, "notes": ["Our DFT code projects the states on free atoms' orbitals, made orthogonal by Löwdin's method, and our own script averages over energy, so counts and shares are approximate.", "A shell's centre is the mean energy of the middle 80% of its filled states, over all its element's atoms, and its marks are the means around their 10% and 90% points. Its count includes its share of the bonds, so a formally empty shell has one too.", "Energies are from the Fermi level, and states are counted down to −12 eV, or −17 for B 2p. A shell may have gaps between its marks, so its centre is a mean and needn't be a level. Weight in a distant band can pull a mark far out, and the centre too.", "Densities of states are of both spins, and are converged to about 5%, except beside narrow peaks and in dips. Those at the Fermi level are averaged over about 0.1 eV, so beside a steep edge they take in its tail.", "The rest of the states lies in shells that aren't named, such as most elements' outer s, or in no orbital, as between the atoms. Most metals' empty p shells aren't projected on, so their neighbours' counts and shares take in part of that weight.", "The remaining notes are on the crystal's structure and ground state.", "r²SCAN puts the magnetic metals Cr, Fe and Co too low in energy beside many of their compounds, so one that has been made can seem unstable, most of all where that element is among its competing phases.", "r²SCAN can give a metal moments that are too large, or that the real one lacks, and can choose the wrong order."], "structure": {"cell": {"a": 3.936, "b": 3.002, "c": 5.294, "beta": 90.93}, "sites": [["Mn", "1a", 0, 0, 0], ["Co", "1a", 0.2485, 0, 0.4946], ["Co", "1b", 0.4947, 0.5, 0.1418], ["Co", "1b", 0.7524, 0.5, 0.6443], ["B", "1a", 0.4974, 0, 0.8478], ["B", "1a", 0.7454, 0, 0.3617], ["B", "1b", 0.2615, 0.5, 0.7788], ["B", "1b", 0.9909, 0.5, 0.2968]], "relaxed_in": "r²SCAN", "starting_structure": "a calculated one from the Open Quantum Materials Database"}, "values": {"filled_shells": {"Mn 3d": {"electrons_per_atom": 5.8, "centre_eV": -2.76, "lower_mark_eV": -5.9, "upper_mark_eV": -0.6}, "Co 3d": {"electrons_per_atom": 7.8, "centre_eV": -2.38, "lower_mark_eV": -5.3, "upper_mark_eV": -0.6}, "B 2p": {"electrons_per_atom": 2.7, "centre_eV": -5.65, "lower_mark_eV": -10.1, "upper_mark_eV": -2.4}}, "states_at_the_fermi_level_per_eV_per_atom": 0.44, "mean_states_per_eV_per_atom_in_ranges_from_the_fermi_level": {"−1.5 to 0 eV": 0.97, "−0.3 to 0 eV": 0.46, "0 to 0.3 eV": 0.42, "0 to 1.5 eV": 0.43}, "shares_at_the_fermi_level_percent": {"Co 3d": 64, "Mn 3d": 23, "B 2p": 10, "the rest": 3}, "states_at_the_fermi_level_per_eV_per_atom_of_its_element": {"Mn 3d": 0.81, "Co 3d": 0.75, "B 2p": 0.086}}, "ground_state": {"method": "r²SCAN", "program": "our DFT code", "energy_above_hull_meV_per_atom": 56, "magnetic_order": "ferromagnetic"}, "notes_on_the_results": {"notes": ["Within 1.5 eV of the Fermi level the density of states, per eV and atom and averaged over about 0.1 eV, is highest (1.49) at −1.00 eV. It stays above half of that from −1.63 to −0.38 eV. Within 1.5 eV of the Fermi level it is lowest (0.28) at the upper end of that range."]}, "run_times": {"this_property": ["Our DFT code, r²SCAN single point with density of states (8 atoms, 756 k-points, 4,862-point k-mesh for the density of states, spin-polarised): 1.7 min on 16 vCPUs (AMD EPYC)."]}}